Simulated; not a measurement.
{"material": "Si/Si₀.₃₁₂₅Ge₀.₆₈₇₅ on Ge(001)", "family": "junctions of silicon, germanium and tin", "design": {"substrate": "Ge", "face": "001", "first": "Si", "second": "Si0.3125Ge0.6875"}, "junction": "Si/Si₀.₃₁₂₅Ge₀.₆₈₇₅ on Ge(001)", "substrate": "Ge", "face": "001", "method": "VASP. Each layer is strained to the substrate's lattice and relaxed in r²SCAN+rVV10. Its band edges are HSE06's, plus the shift that spin–orbit coupling gives the valence edge in r²SCAN. A superlattice of the two, relaxed in r²SCAN, lines them up. An alloy's conduction edge is the centre of its lowest unfolded valley. Its valence edge comes from the centre of its cell's three top levels, split again by the standard three-band formula, with its parents' calculated splitting under this strain and the cell's own strength of spin–orbit coupling.", "check_against_measurements": {"summary": "Against 19 measured junctions on (001), the barrier for holes missed by 0.10 eV on average, which passed narrowly. Most were measured by only one laboratory each, 17 have pure silicon as one side, and only three differ in tin, by up to 10%. The four barriers for electrons all join silicon to alloys with at most 35% germanium, so those in germanium-rich or tin alloys are unchecked, as are junctions of germanium with its tin alloys, the (110) face and the gaps.", "properties": {"barrier for holes": {"bar": "met", "least_change_taken_as_resolved": "0.2 eV"}, "barrier for electrons": {"bar": "missed, with only four measured junctions against the six needed, though those were 0.05 eV off on average", "least_change_taken_as_resolved": "0.2 eV"}}}, "limits": "The atoms are at rest and the interfaces abrupt. Each layer is taken as coherent and uniform, whether or not it could be grown so. This method's gaps are mostly too small, by up to about 0.3 eV in cubic III–V compounds, 0.5 in cubic II–VI ones and 0.9 in ZnO, so it can close a narrow gap that is really open. Against the centre of the top levels in cells of 256 atoms, in r²SCAN without spin–orbit coupling, an alloy's valence edge was mostly within 0.04 eV, but up to 0.12 too low in alloys of very unlike anions, whose highest, partly localised level lay up to 0.18 above it. The small cell also mixes the valleys, so the conduction edge can lie 0.3 eV above the cell's lowest level, and is then uncertain by about 0.1.", "definition": "A barrier is the step in energy that a carrier meets in passing from the first layer into the second, as the mean of the superlattice's two interfaces. For electrons it is the second layer's conduction edge less the first's, and for holes the first layer's valence edge less the second's.", "barriers_eV": {"HSE06": {"electrons": 0.618, "holes": -0.296}, "HSE06 with spin–orbit coupling": {"electrons": 0.618, "holes": -0.334}}, "alignment_as_calculated": "of type II, with electrons in the first layer and holes in the second, whose edges lie 0.13 eV apart (within the method's error of touching)", "first_layer": {"material": "Si", "cell": "four atoms", "unstrained_a_by_Vegards_law_A": 5.432, "mean_strain_in_plane_percent": 4.01, "strain_along_growth_axis_percent": -3.08, "mean_tensile_stress_in_plane_GPa": 6.6, "mean_bond_lengths_A": {"Si–Si": 2.392}, "band_gap_eV": {"HSE06": 0.469, "HSE06 with spin–orbit coupling": 0.469}, "HSE06_valleys_above_conduction_edge_eV": {"Δ": [0.65, 0.65, -0.0], "X": [0.78, 0.78, 0.22], "L": [1.11, 1.11, 1.11, 1.11], "Γ": [2.34]}, "r2SCAN_splitting_of_top_two_valence_bands_eV": 0.465, "structure_before_relaxing": {"cell_A": [[3.995, 0.0, 0.0], [0.0, 3.995, 0.0], [0.0, 0.0, 5.235]], "symbols": ["Si", "Si", "Si", "Si"], "positions_A": [[0.0, 0.0, 0.654], [1.998, 0.0, 1.963], [1.998, 1.998, 3.272], [0.0, 1.998, 4.58]]}, "structure_after_relaxing": {"cell_A": [[3.995, 0.0, 0.0], [0.0, 3.995, 0.0], [0.0, 0.0, 5.265]], "symbols": ["Si", "Si", "Si", "Si"], "positions_A": [[-0.0, 0.0, 0.658], [1.998, -0.0, 1.974], [1.998, 1.998, 3.29], [0.0, 1.998, 4.607]]}}, "second_layer": {"material": "Si0.3125Ge0.6875", "cell": "one special quasirandom structure of 32 atoms", "unstrained_a_by_Vegards_law_A": 5.582, "mean_strain_in_plane_percent": 1.22, "strain_along_growth_axis_percent": -1.11, "mean_tensile_stress_in_plane_GPa": 2.0, "mean_bond_lengths_A": {"Ge–Ge": 2.453, "Si–Ge": 2.413, "Si–Si": 2.375}, "band_gap_eV": {"HSE06": 0.791, "HSE06 with spin–orbit coupling": 0.753}, "HSE06_valleys_above_conduction_edge_eV": {"Δ": [0.24, 0.24, 0.0], "X": [0.36, 0.34, 0.11], "L": [0.24, 0.24, 0.24, 0.25], "Γ": [0.84]}, "splitting_of_top_two_valence_bands_from_its_parents_under_this_strain_eV": 0.125, "small_cells_own_highest_level_above_the_valence_edge_eV": 0.003, "structure_before_relaxing": {"cell_A": [[7.99, 0.0, 0.0], [0.0, 7.99, 0.0], [0.0, 0.0, 11.038]], "symbols": ["Si", "Si", "Ge", "Ge", "Si", "Ge", "Si", "Si", "Si", "Ge", "Ge", "Ge", "Ge", "Ge", "Si", "Ge", "Ge", "Ge", "Ge", "Si", "Ge", "Ge", "Ge", "Ge", "Ge", "Ge", "Ge", "Ge", "Ge", "Ge", "Si", "Si"], "positions_A": [[0.0, 0.0, 0.69], [1.998, 0.0, 2.07], [1.998, 1.998, 3.449], [0.0, 1.998, 4.829], [0.0, 0.0, 6.209], [1.998, 0.0, 7.588], [1.998, 1.998, 8.968], [0.0, 1.998, 10.348], [0.0, 3.995, 0.69], [1.998, 3.995, 2.07], [1.998, 5.993, 3.449], [0.0, 5.993, 4.829], [0.0, 3.995, 6.209], [1.998, 3.995, 7.588], [1.998, 5.993, 8.968], [0.0, 5.993, 10.348], [3.995, 0.0, 0.69], [5.993, 0.0, 2.07], [5.993, 1.998, 3.449], [3.995, 1.998, 4.829], [3.995, 0.0, 6.209], [5.993, 0.0, 7.588], [5.993, 1.998, 8.968], [3.995, 1.998, 10.348], [3.995, 3.995, 0.69], [5.993, 3.995, 2.07], [5.993, 5.993, 3.449], [3.995, 5.993, 4.829], [3.995, 3.995, 6.209], [5.993, 3.995, 7.588], [5.993, 5.993, 8.968], [3.995, 5.993, 10.348]]}, "structure_after_relaxing": {"cell_A": [[7.99, 0.0, 0.0], [0.0, 7.99, 0.0], [0.0, 0.0, 11.04]], "symbols": ["Si", "Si", "Ge", "Ge", "Si", "Ge", "Si", "Si", "Si", "Ge", "Ge", "Ge", "Ge", "Ge", "Si", "Ge", "Ge", "Ge", "Ge", "Si", "Ge", "Ge", "Ge", "Ge", "Ge", "Ge", "Ge", "Ge", "Ge", "Ge", "Si", "Si"], "positions_A": [[0.03, 0.026, 0.678], [1.975, 0.001, 2.035], [2.017, 1.966, 3.438], [0.004, 1.967, 4.86], [0.004, -0.007, 6.237], [1.97, 0.003, 7.625], [1.962, 1.994, 8.997], [0.031, 1.994, 10.377], [0.006, 3.969, 0.658], [1.97, 3.994, 2.042], [1.981, 6.024, 3.413], [0.009, 6.025, 4.854], [0.008, 4.004, 6.231], [1.997, 3.992, 7.648], [2.016, 5.997, 8.991], [0.005, 5.995, 10.357], [3.965, -0.031, 0.671], [6.017, 0.006, 2.03], [5.973, 1.992, 3.462], [3.99, 1.992, 4.825], [3.99, 0.027, 6.212], [6.018, -0.024, 7.603], [6.03, 1.989, 9.003], [3.965, 1.989, 10.327], [3.991, 4.025, 0.649], [6.021, 3.989, 2.036], [6.01, 5.997, 3.436], [3.987, 5.998, 4.815], [3.984, 3.968, 6.204], [5.99, 4.019, 7.623], [5.975, 6.001, 8.997], [3.991, 6.001, 10.307]]}}, "superlattice_before_relaxing": {"cell_A": [[7.99, 0.0, 0.0], [0.0, 7.99, 0.0], [0.0, 0.0, 32.354]], "symbols": ["Si", "Si", "Si", "Si", "Si", "Si", "Si", "Si", "Si", "Si", "Si", "Si", "Si", "Si", "Si", "Si", "Si", "Si", "Si", "Si", "Si", "Si", "Si", "Si", "Si", "Si", "Si", "Si", "Si", "Si", "Si", "Si", "Si", "Si", "Si", "Si", "Si", "Si", "Si", "Si", "Si", "Si", "Si", "Si", "Si", "Si", "Si", "Si", "Si", "Si", "Ge", "Ge", "Si", "Ge", "Si", "Si", "Si", "Ge", "Ge", "Ge", "Ge", "Ge", "Si", "Ge", "Ge", "Ge", "Ge", "Si", "Ge", "Ge", "Ge", "Ge", "Ge", "Ge", "Ge", "Ge", "Ge", "Ge", "Si", "Si", "Si", "Si", "Ge", "Ge", "Si", "Ge", "Ge", "Ge", "Ge", "Ge", "Ge", "Si", "Ge", "Ge", "Ge", "Ge"], "positions_A": [[7.99, 7.99, 0.658], [1.998, 7.99, 1.974], [1.998, 1.998, 3.29], [7.99, 1.998, 4.607], [7.99, 7.99, 5.923], [1.998, 7.99, 7.239], [1.998, 1.998, 8.555], [7.99, 1.998, 9.871], [7.99, 7.99, 11.187], [1.998, 7.99, 12.504], [1.998, 1.998, 13.82], [7.99, 1.998, 15.136], [7.99, 3.995, 0.658], [1.998, 3.995, 1.974], [1.998, 5.993, 3.29], [7.99, 5.993, 4.607], [7.99, 3.995, 5.923], [1.998, 3.995, 7.239], [1.998, 5.993, 8.555], [7.99, 5.993, 9.871], [7.99, 3.995, 11.187], [1.998, 3.995, 12.504], [1.998, 5.993, 13.82], [7.99, 5.993, 15.136], [3.995, 7.99, 0.658], [5.993, 7.99, 1.974], [5.993, 1.998, 3.29], [3.995, 1.998, 4.607], [3.995, 7.99, 5.923], [5.993, 7.99, 7.239], [5.993, 1.998, 8.555], [3.995, 1.998, 9.871], [3.995, 7.99, 11.187], [5.993, 7.99, 12.504], [5.993, 1.998, 13.82], [3.995, 1.998, 15.136], [3.995, 3.995, 0.658], [5.993, 3.995, 1.974], [5.993, 5.993, 3.29], [3.995, 5.993, 4.607], [3.995, 3.995, 5.923], [5.993, 3.995, 7.239], [5.993, 5.993, 8.555], [3.995, 5.993, 9.871], [3.995, 3.995, 11.187], [5.993, 3.995, 12.504], [5.993, 5.993, 13.82], [3.995, 5.993, 15.136], [0.03, 0.026, 16.472], [1.975, 0.001, 17.829], [2.017, 1.966, 19.232], [0.004, 1.967, 20.654], [0.004, 7.984, 22.031], [1.97, 0.003, 23.419], [1.962, 1.994, 24.791], [0.031, 1.994, 26.171], [0.006, 3.969, 16.452], [1.97, 3.994, 17.836], [1.981, 6.024, 19.207], [0.009, 6.025, 20.648], [0.008, 4.004, 22.025], [1.997, 3.992, 23.442], [2.016, 5.997, 24.785], [0.005, 5.995, 26.151], [3.965, 7.96, 16.465], [6.017, 0.006, 17.824], [5.973, 1.992, 19.256], [3.99, 1.992, 20.619], [3.99, 0.027, 22.006], [6.018, 7.966, 23.397], [6.03, 1.989, 24.797], [3.965, 1.989, 26.121], [3.991, 4.025, 16.443], [6.021, 3.989, 17.83], [6.01, 5.997, 19.23], [3.987, 5.998, 20.609], [3.984, 3.968, 21.998], [5.99, 4.019, 23.417], [5.975, 6.001, 24.791], [3.991, 6.001, 26.101], [0.03, 0.026, 27.512], [1.975, 0.001, 28.869], [2.017, 1.966, 30.272], [0.004, 1.967, 31.694], [0.006, 3.969, 27.492], [1.97, 3.994, 28.876], [1.981, 6.024, 30.247], [0.009, 6.025, 31.688], [3.965, 7.96, 27.505], [6.017, 0.006, 28.864], [5.973, 1.992, 30.296], [3.99, 1.992, 31.659], [3.991, 4.025, 27.483], [6.021, 3.989, 28.87], [6.01, 5.997, 30.27], [3.987, 5.998, 31.649]]}, "superlattice_after_relaxing": {"cell_A": [[7.99, 0.0, 0.0], [0.0, 7.99, 0.0], [0.0, 0.0, 32.354]], "symbols": ["Si", "Si", "Si", "Si", "Si", "Si", "Si", "Si", "Si", "Si", "Si", "Si", "Si", "Si", "Si", "Si", "Si", "Si", "Si", "Si", "Si", "Si", "Si", "Si", "Si", "Si", "Si", "Si", "Si", "Si", "Si", "Si", "Si", "Si", "Si", "Si", "Si", "Si", "Si", "Si", "Si", "Si", "Si", "Si", "Si", "Si", "Si", "Si", "Si", "Si", "Ge", "Ge", "Si", "Ge", "Si", "Si", "Si", "Ge", "Ge", "Ge", "Ge", "Ge", "Si", "Ge", "Ge", "Ge", "Ge", "Si", "Ge", "Ge", "Ge", "Ge", "Ge", "Ge", "Ge", "Ge", "Ge", "Ge", "Si", "Si", "Si", "Si", "Ge", "Ge", "Si", "Ge", "Ge", "Ge", "Ge", "Ge", "Ge", "Si", "Ge", "Ge", "Ge", "Ge"], "positions_A": [[7.99, 7.995, 0.697], [2.005, 7.996, 1.986], [2.001, 1.998, 3.304], [7.99, 1.999, 4.612], [7.99, 7.988, 5.921], [1.998, 7.989, 7.238], [1.998, 1.998, 8.552], [7.99, 1.998, 9.862], [7.99, 7.99, 11.172], [1.992, 7.989, 12.491], [1.99, 1.999, 13.8], [7.995, 1.994, 15.135], [7.996, 3.991, 0.687], [2.005, 3.99, 1.984], [2.005, 5.992, 3.293], [7.99, 5.992, 4.601], [7.991, 3.997, 5.923], [1.998, 3.996, 7.239], [1.999, 5.993, 8.553], [7.99, 5.993, 9.862], [7.988, 3.996, 11.174], [1.991, 3.996, 12.489], [1.988, 5.992, 13.805], [7.996, 5.997, 15.149], [3.996, 8.015, 0.659], [5.985, 7.997, 1.986], [5.989, 2.0, 3.301], [3.996, 1.999, 4.618], [3.996, 7.99, 5.926], [5.993, 7.99, 7.238], [5.993, 1.998, 8.551], [3.996, 1.998, 9.869], [3.996, 7.989, 11.184], [5.999, 7.989, 12.492], [6.001, 1.993, 13.808], [3.992, 1.996, 15.091], [3.99, 3.97, 0.649], [5.985, 3.989, 1.974], [5.985, 5.99, 3.289], [3.996, 5.992, 4.613], [3.995, 3.996, 5.928], [5.993, 3.996, 7.238], [5.992, 5.993, 8.552], [3.996, 5.993, 9.868], [3.998, 3.996, 11.186], [6.0, 3.997, 12.501], [6.004, 5.998, 13.815], [3.991, 5.995, 15.096], [0.026, 0.008, 16.468], [1.976, 0.009, 17.822], [2.011, 1.965, 19.235], [0.004, 1.966, 20.662], [0.005, 7.98, 22.032], [1.969, 0.003, 23.422], [1.961, 1.992, 24.795], [0.032, 1.993, 26.177], [0.001, 3.987, 16.447], [1.969, 3.986, 17.831], [1.986, 6.025, 19.195], [0.012, 6.026, 20.64], [0.008, 4.007, 22.026], [1.997, 3.992, 23.446], [2.015, 5.998, 24.788], [0.005, 5.996, 26.154], [3.967, 7.993, 16.453], [6.015, 0.007, 17.825], [5.978, 1.992, 19.26], [3.989, 1.992, 20.617], [3.988, 0.028, 22.007], [6.019, 7.965, 23.397], [6.032, 1.987, 24.801], [3.964, 1.986, 26.125], [3.996, 3.993, 16.443], [6.022, 3.988, 17.835], [6.004, 5.998, 19.231], [3.983, 5.998, 20.611], [3.983, 3.967, 22.0], [5.99, 4.019, 23.42], [5.975, 6.002, 24.793], [3.991, 6.004, 26.101], [0.032, 0.025, 27.519], [1.974, -0.002, 28.881], [2.022, 1.97, 30.272], [0.005, 1.994, 31.684], [0.007, 3.97, 27.496], [1.975, 3.997, 28.877], [1.98, 6.02, 30.262], [0.002, 5.997, 31.702], [3.963, 7.957, 27.514], [6.018, 0.005, 28.871], [5.968, 1.997, 30.296], [3.99, 1.993, 31.672], [3.99, 4.027, 27.478], [6.016, 3.989, 28.867], [6.009, 5.992, 30.273], [3.992, 5.997, 31.666]]}, "run_times": ["r²SCAN+rVV10 relaxation of a strained layer in VASP, 2 runs (4 to 32 atoms): 81 to 2,199 s each on 16 vCPUs (AMD EPYC).", "r²SCAN and HSE06 levels of a strained layer in VASP, 2 runs (4 to 32 atoms): 28 to 2,738 s each on 16 vCPUs (AMD EPYC, Intel Xeon).", "r²SCAN levels of a strained layer, without and with spin–orbit coupling, in VASP, 2 runs (4 to 32 atoms): 25 to 816 s each on 16 vCPUs (AMD EPYC).", "r²SCAN relaxation of the superlattice in VASP (96 atoms): 709 s on 60 vCPUs (AMD EPYC)."]}